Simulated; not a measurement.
{"step": "O–H → H on another O, sought towards the channel's middle, in a cell of charge +1", "site": "one of the stack's own O atoms", "place": "1.1 Å into the amorphous In₃GaZn₂O₈ from interface 1, amorphous In₃GaZn₂O₈ under amorphous Al₂O₃", "stack": "amorphous Al₂O₃ on amorphous In₃GaZn₂O₈", "series": ["a proton's hop in amorphous In₃GaZn₂O₈, towards the channel's middle, in a stack of amorphous Al₂O₃ on amorphous In₃GaZn₂O₈, by its depth at interface 1, amorphous In₃GaZn₂O₈ under amorphous Al₂O₃"], "model": "The clean cell has 270 atoms and is 11.0 × 11.0 Å in the plane. It repeats 15 Å of amorphous In₃GaZn₂O₈ and 12 Å of amorphous Al₂O₃, with no vacuum. The periodic stack has 15 Å of amorphous In₃GaZn₂O₈ and 12 Å of amorphous Al₂O₃, with two abrupt interfaces and no hydrogen. Both glasses were melted and quenched together, with walls to keep their cations from mixing, on the learned potential NEP89, and then annealed on the learned potential PET-MAD, while a restraint kept the layers from polarising along the normal. This one was chosen from 8 that r²SCAN relaxed, by their energies, gaps, built-in fields and odd coordinations. It was quenched as InGaZnO₄, and In then replaced half of the Ga, evenly in depth and on the sites with more neighbours. r²SCAN aged it by keeping whichever of 882 local disturbances lowered it, and relaxed its atoms and its period at a fixed area. The glass rearranged on that replacement, with atoms moving by up to 2.1 Å, so a site may have other neighbours than in the InGaZnO₄ stack. It is one model of many possible local structures.", "method": "Plane-wave PAW DFT in our DFT code, with waves that fade out about a cutoff of 510 eV and end at 561, the one k-point (¼, ¼, ¼) and 0.01 eV of Gaussian smearing. A model of springs sketched routes for this step, with its possible partners and the sides from which they meet. A learned potential followed those, and proposed 2 routes. The meta-GGA r²SCAN took a single point at each one's top, and relaxed the ends of each, with all atoms free in a fixed lattice. It ran a climbing-image nudged elastic band of five inner images on 1 of them. The screened hybrid HSE06 then relaxed that route's ends and band again. The values in the double range-separated hybrid HISS are single points on HSE06's structures. A charge's periodic images are removed by this study's own solution of Komsa and Pasquarello's model for layered dielectrics. A band edge is the bulk's in the same functional, lined up by the potential in its layer. Every functional's start, top and end were solved with a search for lower electronic states. This is one step at one site of one model, and another mechanism can be lower. The energies have no vibrations, tunnelling or temperature.", "known_errors": "Against 10 measured activation energies of H₂'s reaction with dangling bonds and of the H's loss, with zero-point terms, HSE06 was 0.35 eV off on average (16% of their size). That missed our marks, but beat predicting no change between like cases. The others' mean misses were: HISS 0.36 eV (17%), r²SCAN 0.39 eV (18%). At the Si and Ge of a channel, its barriers counted from H₂ in the gas were on average 0.33 eV too low (21%), and its energies to free an H atom 0.48 eV too high (18%). Some of the measured barriers count from H₂ dissolved in the oxide, which could move that first error by 0.1 eV (6%) either way. Those are all in Si, SiGe, SiC or SiO₂, and no other material's, passivant's or step's energy was checked. In 162 cases drawn at random, a wider search from another seed found a top over 0.1 eV lower in r²SCAN for 11, by up to 1.05 eV (65% of its barrier). In 124 cases, VASP's r²SCAN barrier on the same structures differed by 0.01 eV on average (0.9%).", "notes": ["In HSE06 and r²SCAN an atom over 5 Å away moves by over 0.4 Å between the ends, so the energies may include a change in the stack itself.", "The two paths differ in whether O97–Al187, Al165–O222 and Al170–O222 change, so some of the functionals' spread may come from that."], "conventions": "The reaction energy is the end's less the start's. Each is this route's own local minimum, with the reactants or the products side by side, and their lowest form can lie well under it. Atoms keep their numbers in the clean stack, but for added ones and the site's own H, which follow those, and z runs across the layers. Each near atom is given in one periodic image, so a bond may cross the cell's edge. An IAO charge is an atom's charge in our DFT code's intrinsic atomic orbitals. This thin cell's gap is wider than the bulk's, so it can hold a carrier on atoms that it would leave in a thick layer.", "bonds_in_HSE06": {"broken": ["In6–O78", "In39–O102", "Zn43–O104", "Zn59–O85", "Zn59–O224", "O84–H271"], "formed": ["In6–O224", "In39–O242", "Zn41–O132", "Zn43–O85", "Zn59–O84", "Zn59–O241", "O102–H271"]}, "barrier_eV": {"HSE06": 1.87, "HISS": 2.04, "r²SCAN": 1.91}, "reverse_barrier_eV": {"HSE06": 0.52, "HISS": 0.58, "r²SCAN": 0.49}, "reaction_energy_eV": {"HSE06": 1.34, "HISS": 1.47, "r²SCAN": 1.41}, "agreement_of_the_functionals": {"spread_of_the_barrier": "0.17 eV, or 9% of HSE06's barrier", "all_give_the_reaction_energy_one_sign": true}, "paths": {"HSE06": {"distance_along_it_angstrom": [0.0, 1.19, 2.37, 3.55, 4.62, 5.54, 6.6], "uncorrected_energy_eV": [0.0, 0.26, 0.55, 0.68, 1.85, 1.4, 1.35], "lengths_angstrom": {"In6–O78": [2.41, 2.44, 2.84, 3.28, 3.35, 3.31, 3.23], "In6–O224": [3.35, 3.28, 2.91, 2.4, 2.35, 2.37, 2.38], "In39–O102": [2.17, 2.15, 2.16, 2.16, 2.28, 2.39, 2.91], "In39–O242": [3.13, 3.3, 3.34, 3.4, 3.43, 3.19, 2.31], "Zn41–O132": [2.59, 2.5, 2.37, 2.26, 2.24, 2.22, 2.22], "Zn43–O85": [2.99, 2.39, 2.16, 2.11, 2.11, 2.12, 2.2], "Zn43–O104": [2.09, 2.45, 2.73, 2.67, 2.66, 2.67, 2.57], "Zn59–O84": [4.61, 4.05, 3.29, 2.48, 2.11, 2.01, 2.01], "Zn59–O85": [2.1, 2.92, 3.73, 4.38, 4.66, 4.7, 4.7], "Zn59–O224": [2.09, 2.03, 2.57, 3.33, 3.67, 3.73, 3.72], "Zn59–O241": [3.33, 2.62, 2.05, 1.97, 2.01, 2.03, 2.05], "O84–H271": [0.97, 0.97, 0.97, 0.97, 1.34, 2.38, 2.74], "O102–H271": [2.8, 2.72, 2.57, 2.37, 1.16, 0.98, 0.97]}}, "r²SCAN": {"distance_along_it_angstrom": [0.0, 1.13, 2.33, 3.59, 4.67, 5.65, 6.76], "uncorrected_energy_eV": [0.0, 0.27, 0.59, 0.73, 1.89, 1.46, 1.41], "lengths_angstrom": {"In6–O78": [2.39, 2.42, 2.81, 3.27, 3.34, 3.29, 3.23], "In6–O224": [3.35, 3.27, 2.9, 2.38, 2.34, 2.35, 2.36], "In39–O102": [2.17, 2.15, 2.15, 2.15, 2.26, 2.41, 2.82], "In39–O242": [3.04, 3.26, 3.31, 3.35, 3.39, 3.0, 2.34], "Zn41–O132": [2.56, 2.47, 2.34, 2.23, 2.2, 2.18, 2.18], "Zn43–O85": [2.93, 2.41, 2.13, 2.09, 2.09, 2.1, 2.18], "Zn43–O104": [2.09, 2.35, 2.67, 2.61, 2.6, 2.59, 2.45], "Zn59–O84": [4.6, 4.06, 3.32, 2.45, 2.09, 2.0, 2.0], "Zn59–O85": [2.06, 2.82, 3.66, 4.38, 4.66, 4.68, 4.67], "Zn59–O224": [2.1, 2.03, 2.51, 3.31, 3.66, 3.71, 3.69], "Zn59–O241": [3.34, 2.68, 2.07, 1.96, 2.0, 2.03, 2.04], "O84–H271": [0.98, 0.97, 0.97, 0.98, 1.36, 2.43, 2.72], "O97–Al187": [2.1, 2.11, 2.1, 2.07, 2.07, 2.11, 2.42], "O102–H271": [2.82, 2.75, 2.58, 2.39, 1.17, 0.98, 0.97], "Al165–O222": [2.22, 2.25, 2.26, 2.22, 2.22, 2.26, 2.7], "Al170–O222": [2.68, 2.65, 2.64, 2.66, 2.65, 2.62, 2.25]}}}, "hydrogen's_vibrations_in_r²SCAN": {"moving_atoms_with_all_others_held": ["H271"], "harmonic_modes_per_cm": {"start": [690, 1042, 3421], "top": ["1020i", 1280, 1765], "end": [631, 1031, 3522]}, "zero_point_energy_to_add_eV": {"barrier": {"H": -0.131, "D": -0.092}, "reverse_barrier": {"H": -0.132, "D": -0.094}, "reaction_energy": {"H": 0.002, "D": 0.001}}}, "rates": {"about": "Estimates as (kT/h) exp(−barrier/kT), with any zero-point term above, and with no entropy or tunnelling. They are for atoms that already lie as at that end, so the supply of a reactant isn't in them. A barrier under 0.15 eV has none, nor has a path with no top between its ends, or an end that is held or that lies over a dip. The isotope ratio is from the harmonic partition functions of the modes above. An error of 0.1 eV is a factor of 18 at 125 °C, and of 6 at 400 °C.", "forward at 125 °C": {"log10_per_second": {"HSE06": -9.1, "HISS": -11.2, "r²SCAN": -9.6}, "spread_in_decades": 2.1, "rate_over_that_with_D_for_every_moving_H": 3.4}, "forward at 400 °C": {"log10_per_second": {"HSE06": 0.1, "HISS": -1.1, "r²SCAN": -0.2}, "spread_in_decades": 1.2, "rate_over_that_with_D_for_every_moving_H": 2.3}, "reverse at 125 °C": {"log10_per_second": {"HSE06": 8.0, "HISS": 7.2, "r²SCAN": 8.4}, "spread_in_decades": 1.2, "rate_over_that_with_D_for_every_moving_H": 3.5}, "reverse at 400 °C": {"log10_per_second": {"HSE06": 10.2, "HISS": 9.8, "r²SCAN": 10.5}, "spread_in_decades": 0.7, "rate_over_that_with_D_for_every_moving_H": 2.3}}, "electrons_in_HSE06": {"gap of amorphous In₃GaZn₂O₈, eV": 2.26, "start": {"iao_charges": {"H271": 0.4, "O84": -0.74, "O102": -0.79}}, "top": {"iao_charges": {"H271": 0.37, "O84": -0.9, "O102": -0.73}}, "end": {"iao_charges": {"H271": 0.4, "O84": -0.94, "O102": -0.7}}}, "ends_in_HSE06": {"start": [{"atom": "H271", "bonds_angstrom": {"O84": 0.972}}, {"atom": "O84", "bonds_angstrom": {"H271": 0.972, "Ga7": 1.908, "In14": 2.166}, "bond_angles_degrees": [104.1, 109.6, 113.9]}, {"atom": "O102", "bonds_angstrom": {"Ga7": 1.842, "Ga2": 1.887, "In39": 2.166}, "bond_angles_degrees": [96.4, 114.4, 149.0]}], "end": [{"atom": "H271", "bonds_angstrom": {"O102": 0.969}}, {"atom": "O84", "bonds_angstrom": {"Ga7": 1.843, "Zn59": 2.01, "In14": 2.132}, "bond_angles_degrees": [101.7, 107.7, 132.9]}, {"atom": "O102", "bonds_angstrom": {"H271": 0.969, "Ga7": 1.928, "Ga2": 1.983}, "bond_angles_degrees": [99.7, 104.7, 112.7]}]}, "near_atoms_in_HSE06_angstrom": {"start": {"H271": [-0.38, -1.22, 0.39], "O102": [1.1, 0.91, -0.67], "O84": [-0.01, -0.94, 1.25], "Ga7": [1.25, 0.49, 1.11], "Ga2": [1.14, -0.58, -1.83], "O241": [-0.44, -1.48, -1.74], "Zn59": [-2.33, -4.14, -1.12], "O138": [-2.55, -0.27, 0.46], "In14": [-1.73, -0.3, 2.39], "O225": [0.69, 1.3, 2.66], "In39": [0.79, 2.4, -2.21], "In38": [-2.29, -0.66, -2.25], "O119": [2.87, -0.26, 1.58], "O72": [1.4, 0.54, -3.37], "O90": [2.45, -1.78, -1.58], "O104": [-2.72, 1.43, -2.0], "O117": [1.34, 3.7, 1.15], "O113": [1.35, -1.44, 3.63], "O112": [-0.98, -4.51, 0.17], "Al146": [0.96, 0.28, 4.12], "O218": [2.25, 3.77, -1.77], "O115": [-0.74, -0.19, 4.39], "O62": [-1.54, -2.96, 3.05], "Al182": [0.16, -2.78, 3.67], "Zn43": [-2.53, 3.4, -1.33], "Zn41": [4.08, -0.88, -2.21], "O132": [-4.44, -0.73, -2.96], "O224": [-1.76, -4.03, -3.13], "In6": [-4.91, -3.2, -2.33], "O242": [1.91, 4.16, -4.55], "O78": [4.19, -4.61, -1.87], "O85": [-4.15, -5.1, -1.53]}, "top, those over 0.1 Å from the start": {"H271": [0.0, 0.0, 0.0], "O102": [0.76, 0.7, -0.54], "O84": [-0.08, -0.82, 1.06], "Ga7": [1.34, 0.42, 1.32], "Ga2": [1.35, -0.71, -1.84], "O241": [-0.3, -1.54, -1.81], "Zn59": [-0.98, -2.34, -0.09], "O138": [-2.59, -0.22, 0.62], "In14": [-1.64, -0.2, 2.45], "O225": [0.72, 1.27, 2.79], "In39": [0.5, 2.35, -2.08], "In38": [-2.26, -0.61, -2.4], "O119": [2.97, -0.31, 1.56], "O72": [1.42, 0.54, -3.22], "O90": [2.73, -1.8, -1.51], "O112": [-0.78, -4.15, 0.44], "Al146": [1.02, 0.25, 4.23], "O218": [2.1, 3.56, -1.77], "O115": [-0.67, -0.26, 4.46], "O62": [-1.45, -2.96, 3.16], "Al182": [0.23, -2.75, 3.81], "Zn43": [-2.81, 3.95, -1.24], "Zn41": [4.48, -1.21, -2.35], "O224": [-1.96, -3.9, -3.26], "In6": [-3.99, -3.51, -2.14], "O242": [1.81, 4.24, -4.63], "O78": [4.02, -4.98, -1.76], "O85": [-4.17, -5.45, -1.45]}, "end, those over 0.1 Å from the start": {"H271": [-0.02, 0.82, -0.45], "O102": [0.94, 0.76, -0.45], "O84": [-0.06, -1.2, 1.4], "Ga7": [1.22, 0.13, 1.35], "Ga2": [1.38, -0.61, -1.81], "O241": [-0.27, -1.45, -1.77], "Zn59": [-0.89, -2.34, -0.03], "O138": [-2.45, -0.17, 0.55], "In14": [-1.63, -0.25, 2.47], "O225": [0.7, 1.2, 2.75], "In39": [0.86, 2.69, -2.63], "In38": [-2.23, -0.58, -2.38], "O119": [2.94, -0.36, 1.62], "O72": [1.47, 0.65, -3.21], "O90": [2.75, -1.72, -1.48], "O113": [1.47, -1.45, 3.73], "O112": [-0.77, -4.2, 0.42], "Al146": [1.02, 0.24, 4.25], "O218": [2.21, 3.77, -1.62], "O115": [-0.67, -0.27, 4.5], "O62": [-1.46, -3.02, 3.2], "Al182": [0.23, -2.75, 3.79], "Zn43": [-2.71, 3.9, -1.29], "Zn41": [4.51, -1.19, -2.33], "O224": [-1.95, -3.82, -3.28], "In6": [-3.99, -3.48, -2.11], "O242": [1.8, 3.91, -4.34], "O78": [4.11, -4.86, -1.75], "O85": [-4.14, -5.44, -1.44]}}, "other_routes_in_r²SCAN": ["Its end relaxed to the start's bonds, or most of the way."], "run_times": ["r²SCAN relaxation in our DFT code (270 atoms): 64 s on 16 vCPUs (AMD EPYC).", "r²SCAN single point with a search for lower states in our DFT code, 4 runs (270 to 271 atoms): 129 to 225 s each on 16 vCPUs (AMD EPYC).", "sketches of the reaction's routes from a model of springs: 4 s on 2 vCPUs (AMD EPYC).", "searches for saddles and their ends with a learned potential, and not DFT (271 atoms): 18 s on one shared H100.", "r²SCAN single point in our DFT code, 2 runs (271 atoms): 56 s each on 16 vCPUs (AMD EPYC).", "r²SCAN relaxation of a reaction's end in our DFT code, 4 runs (271 atoms): 122 to 289 s each on 16 vCPUs (AMD EPYC, Intel Xeon).", "r²SCAN elastic band in our DFT code (271 atoms): 919 s on 16 vCPUs (AMD EPYC).", "HSE06 relaxation in our DFT code (270 atoms): 32 s on one H200.", "HSE06 single point with a search for lower states in our DFT code (270 atoms): 598 s on 32 vCPUs (AMD EPYC).", "HSE06 relaxation of a reaction's end in our DFT code, 2 runs (271 atoms): 22 to 29 s each on one H200.", "HSE06 elastic band in our DFT code (271 atoms): 87 s on one H100.", "HSE06 single point with a search for lower states in our DFT code, 3 runs (271 atoms): 38 to 48 s each on one H200.", "HISS single point with a search for lower states in our DFT code (271 atoms): 57 s on one H100.", "HISS single point with a search for lower states in our DFT code (270 atoms): 909 s on 32 vCPUs (Intel Xeon).", "HISS single point with a search for lower states in our DFT code, 2 runs (271 atoms): 54 to 62 s each on one H200.", "r²SCAN displacements of hydrogen in our DFT code, 3 runs (271 atoms): 208 to 253 s each on 16 vCPUs (AMD EPYC)."]}